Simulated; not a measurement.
{"formula": "Fr2Na3Cl5", "space_group": "Immm", "property": "refractive index and optical absorption", "method": {"name": "r²SCAN+rVV10 by independent particles, moved to HSE06's gap, without excitons, local fields, phonons or spin–orbit coupling", "program": "dft", "known_error": "In our tests on 54 crystals with direct gaps over 1.2 eV, it missed the refractive index measured below the gap by 3% on average, while Abbe numbers were about a quarter too high, and absorption near the edge was often only half the measured."}, "notes": ["The onsets rest on HSE06's gap, which is too narrow in such halides, and leave out excitons, which lower a real edge and so take back part of that error. In our tests on five, that gap lay from 1.5 eV under the measured edge of absorption to 0.3 above it.", "The remaining notes are on the crystal's structure and ground state.", "Nearly all the compounds of Fr from which the hull is built are copies of like elements' compounds, so a missing competing phase is likelier than usual.", "The gap of a halide in r²SCAN+rVV10 is typically 25 to 35% too narrow, by our tests."], "caution": "Some of these results are doubtful; see the notes after them.", "values": {"refractive_index_at_long_wavelengths": 1.59, "electronic_permittivity": 2.54, "refractive_index_at_589_nm": 1.61, "refractive_index_at_589_nm_by_polarisation": {"along a": 1.62, "along b": 1.61, "along c": 1.61}, "birefringence_at_long_wavelengths": 0.008, "birefringence_at_589_nm": 0.01, "abbe_number": 48, "onset_of_direct_absorption_at_1_per_μm_eV": 5.68, "onset_above_band_gap_eV": 0.11, "onset_of_direct_absorption_at_10_per_μm_eV": 6.85, "direct_absorption_at_589_nm_per_μm": 0, "efficiency_of_an_ideal_solar_cell_0.5_μm_thick_by_direct_absorption_percent": 0.0}, "structure": {"cell": {"a": 4.581, "b": 5.508, "c": 24.88}, "sites": [["Fr", "4i", 0, 0, 0.3885], ["Na", "2a", 0, 0, 0], ["Na", "4i", 0, 0, 0.2159], ["Cl", "2d", 0.5, 0, 0.5], ["Cl", "4i", 0, 0, 0.108], ["Cl", "4j", 0.5, 0, 0.2742]], "relaxed_in": "r²SCAN+rVV10", "starting_structure": "a guess, made by putting other elements into another crystal's structure, with its cell estimated from like compounds, by learned potentials and a fit to DFT's volumes"}, "ground_state": {"method": "r²SCAN+rVV10", "program": "dft", "energy_above_hull_meV_per_atom": 63, "magnetic_order": "none"}, "notes_on_the_results": {"notes": ["Every transition is moved up by 0.87 eV, which makes the least direct gap 5.56 eV, as in HSE06. That is also its band gap.", "The transition across r²SCAN+rVV10's least direct gap, at Γ, is allowed: its Kane energy 2|p|²/m is 1.17 eV, as a mean over polarisations (0.00 along a, 3.5 along b and 0.00 along c). Another strong transition lies only 0.13 eV higher, and isn't counted.", "Some polarisation reaches 1 per μm at 5.59 eV, and at 5.84 eV all of them do, a spread of 0.26 eV. By axis, it is first reached at 5.84 eV along a, 5.59 eV along b and 5.70 eV along c.", "Up to 13 eV, the mean ε₂, smoothed by 0.1 eV, has peaks of 3.2 at 9.3 eV and 3.9 at 11.0 eV.", "Spin–orbit coupling, which is left out, narrows the least direct gap by 0.09 eV, and may move the onsets by as much."]}, "run_times": {"this_property": ["HSE06 single point with band energies (10 atoms, 25 k-points, bands at 6 k-points): 14 s on 16 vCPUs (Intel Xeon).", "r²SCAN+rVV10 single point with independent-particle optics, 2 runs (10 atoms, 64 k-points): 82 s (1 k-point for the optics, 31 empty bands) and 6.8 min (55 empty bands, k·p interpolation between the k-points) on 4 vCPUs (Intel Xeon).", "Together these used 36 vCPU-minutes."]}}